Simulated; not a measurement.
{"fragment": "CH2CHC", "formula": "C3H3", "face": "Ni₂Al₃(10-11)", "about": "Part of a network of reactions for the thermal atomic layer deposition of Ni2Al3 on itself. The slab was cut from the crystal at rev-vdW-DF2's lattice (a = 4.023, c = 4.895 Å), and is 8.5 Å thick, with its lowest 56% of atoms held and Al outermost. In rev-vdW-DF2 it had the lowest surface energy of 27 endings of 9 low-index faces that aren't polar, each in its smallest cell, at chemical potentials midway between those of the film's equilibria with its two neighbouring solids. In rev-vdW-DF2's tests of this slab with Cl, CO and an adatom, a finer k-mesh than the energies' moved an energy of adsorption by up to 0.01 eV (0.9%), a wider cell (where the site was the same) by 0.01 eV (0.9%), and more held layers by 0.04 eV (2.9%), where the percentages are of those energies' mean size.", "method": "Plane-wave PAW DFT. rev-vdW-DF2 made the structures and vibrations, from starts that learned potentials proposed, and r²SCAN+rVV10, optB88-vdW and RPBE are single points on those structures. optB88-vdW is close kin to rev-vdW-DF2, so their agreement shows little, and RPBE has no dispersion, so it binds large fragments too weakly. A star marks what is adsorbed. Each fragment is alone in its cell on a clean face, where a film that grows is crowded and rough. Energies are electronic, with no zero-point energy unless they say so. The slab is Al60Ni30, with its lowest 50 atoms held, in a cell of 1.21 nm² by 25 Å, with a dipole correction. Its k-mesh is 2×2 shifted for structures and 3×3 for energies, which are extrapolated from a Gaussian smearing of 0.2 eV. Each energy had a search for lower electronic states. rev-vdW-DF2's also tested for a magnet, and the other methods have spin only where it found one. Free molecules and solids were relaxed in rev-vdW-DF2 too, in cells and meshes of their own, and each method has one cutoff for them and the slab. Atoms count as bonded within 1.22 times the sum of their covalent radii plus 0.1 Å, and hollows of different stacking aren't told apart. Wavenumbers are with the slab held still, so by the reduced mass the stretch of a bond to one of its atoms is too low, by up to about half where that atom is much the lighter.", "search": "The learned potential PET-MAD relaxed 112 starts, which were made by docking it at random sites. It then tried 64 changes to the lowest. Another learned potential relaxed 144 more starts. DFT relaxed 5 of the proposed structures.", "known_errors": ["Against 9 binding energies of H, O and small molecules on Ru, Rh and Ir, derived from measurements, the mean absolute error was 0.33 eV (29% of the mean size) in rev-vdW-DF2, 0.49 (43%) in r²SCAN+rVV10, 0.33 (29%) in optB88-vdW and 0.29 (25%) in RPBE. In rev-vdW-DF2, all of them were too strong. RPBE's error is mostly that of NH₃ and two alkanes, which it binds too weakly or not at all. In rev-vdW-DF2, 7 differences between them of over 0.2 eV (0.61 on average) were 25% off, and 100% had the right sign. So rev-vdW-DF2 missed our pass mark (0.2 eV and 25%, with differences under 50% off and 85% right in sign). Trends between faces are barely tested. No measured case had a halogen, a precursor or a large ligand, or was on Mo or a compound.", "A random 75 early fragments were searched again, about three times as hard and from another seed. In rev-vdW-DF2 that found a state over 0.1 eV lower (3% of a mean formation energy) in 6 of them, by at most 0.8 eV. The larger ones among them had had about 50 to 65 starts on PET-MAD, where later ones have 112."], "first_starts_that_became_something_else_on_PET-MAD": {"cyclo[CCH2CH]*": 3}, "formation_energy_eV": {"reaction": "3 CH4(g) → CH2CHC* + 4.5 H2(g)", "rev-vdW-DF2": 2.66, "r²SCAN+rVV10": 2.95, "optB88-vdW": 2.57, "RPBE": 3.49, "range": "0.92 eV, 32% of their mean size (0.38 eV without RPBE)", "signs": "agree"}, "in_rev-vdW-DF2": {"bonded": "C to 3 Al; C to 1 Al", "bonds_to_the_slab_Å": {"C1–Al(s)": [1.95, 2.06, 2.21], "C4–Al(s)": [2.06]}, "own_bonds_Å": {"C1–C2": 1.4, "C2–H3": 1.1, "C2–C4": 1.46, "C4–H5": 1.1, "C4–H6": 1.1}, "bader_charge_e": -2.41, "bader_charges_e": {"C1": -1.79, "C2": -0.09, "H3": 0.02, "C4": -0.57, "H5": 0.02, "H6": 0.01}, "work_function_eV": {"clean": 3.87, "with_it": 3.78}, "largest_move_of_a_slab_atom_Å": 0.54, "poses_and_their_eV_above_it_on_the_structures_mesh": [["C to 3 Al; C to 1 Al", 0.0], ["C to 4 Al", 0.04], ["C to 4 Al", 0.06], ["C to 3 Al; C to 1 Al (×2)", 0.34]], "structure_Å": "C1 0.00 0.00 1.06; C2 0.85 0.39 2.10; H3 1.35 -0.36 2.73; C4 1.19 1.80 2.29; H5 0.31 2.43 2.53; H6 2.01 2.00 2.99; Al(s) -1.27 1.19 -0.04; Al(s) 1.77 -0.67 -0.07; Al(s) -0.81 -1.51 0.12; Al(s) 1.36 2.14 0.27"}, "run_times": ["a search for a fragment's poses with the learned potential PET-MAD (96 atoms): 785 s on 16 vCPUs (Intel Xeon).", "relaxations with a learned potential, and not DFT (96 atoms): 17 s on one shared H100.", "rev-vdW-DF2 relaxation of a slab, 6 runs (90 to 96 atoms): 31 to 353 s each on 16 vCPUs (AMD EPYC, Intel Xeon).", "rev-vdW-DF2 single point on a slab, with a search for lower electronic states, 4 runs (90 to 96 atoms): 43 to 650 s each on 16 vCPUs (AMD EPYC, Intel Xeon).", "r²SCAN+rVV10 single point on a slab, with a search for lower electronic states, 2 runs (90 to 96 atoms): 135 to 385 s each on 16 vCPUs (AMD EPYC, Intel Xeon).", "optB88-vdW single point on a slab, with a search for lower electronic states, 2 runs (90 to 96 atoms): 32 to 117 s each on 16 vCPUs (AMD EPYC, Intel Xeon).", "RPBE single point on a slab, with a search for lower electronic states, 2 runs (90 to 96 atoms): 42 to 48 s each on 16 vCPUs (AMD EPYC, Intel Xeon).", "rev-vdW-DF2 force constants of an adsorbate by finite differences in the DFT code (96 atoms): 962 s on 16 vCPUs (Intel Xeon)."]}